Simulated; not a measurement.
{"formula": "LaCrFeP2", "space_group": "I-4m2", "property": "optical response and colour of a metal", "method": {"name": "r²SCAN", "program": "dft", "known_error": "In our tests on 21 metals, its reflectance near 633 nm missed the measured one by 4 percentage points in the median, but by 19 to 28 in copper, TiN and AuAl₂, and in an earlier test by 38 in VN."}, "notes": ["The spectrum is that of independent particles, without local fields or spin–orbit coupling. The free electrons' damping isn't calculated, but taken as 0.1 eV. The transitions between bands are smeared by 0.1 eV, and their lifetimes, which would smooth peaks and dips, are left out.", "A reflectance is a flat surface's at normal incidence, and the colour is that of its mirror reflection in daylight. They and ε are means over polarisations. The film is free-standing and has that mean ε, and the sunlight is AM1.5G. The sphere is far smaller than the wavelength, and a value for a range is a mean over photon energy.", "These are the figures of the magnetic order that is given, and can change much with that order. The plasma energy and colour can be far off if the moments are false. r²SCAN misplaces the f levels of La, so the transitions from or to them are unreliable.", "The lowest plasmon is taken as the first energy at which ε₁ rises through zero with an ε₂ under 2, or under 5 if that zero is sharp. The strongest peak of energy loss can lie far higher. Over 8 eV ε₁ often grazes zero, so the plasmon can be many eV wide, and another zero could have counted. Its energy hasn't been tested against measurement.", "The remaining notes are on the crystal's structure and ground state.", "r²SCAN puts the magnetic metals Cr, Fe and Co too low in energy beside many of their compounds, so one that has been made can seem unstable, most of all where that element is among its competing phases.", "r²SCAN can give a metal moments that are too large, or that the real one lacks, and can choose the wrong order."], "structure": {"cell": {"a": 3.752, "c": 12.025}, "sites": [["La", "2a", 0, 0, 0], ["Cr", "2c", 0, 0.5, 0.25], ["Fe", "2d", 0, 0.5, 0.75], ["P", "4e", 0, 0, 0.3602]], "relaxed_in": "r²SCAN", "starting_structure": "a calculated one from the Alexandria database"}, "values": {"unscreened_plasma_energy_of_free_electrons_eV": 2.7, "least_unscreened_plasma_energy_over_polarisations_eV": 2.15, "polarisation_of_plasmon_and_onset": "across c", "lowest_plasmon_eV": 16.42, "interband_onset_eV": null, "reflectance_percent": {"450 nm": 42, "550 nm": 50, "633 nm": 52, "650 nm": 52}, "permittivity_at_633_nm": {"ε1": 1.2, "ε2": 19}, "interband_ε2": {"0.5 eV": 63, "0.75 eV": 46, "1 eV": 30, "1.25 eV": 24, "1.5 eV": 20, "2 eV": 19, "3 eV": 9.2, "5 eV": 10}, "colour_CIELAB": {"L*": 76, "a*": -1, "b*": 8, "C*": 8}, "sunlight_absorbed_by_an_opaque_piece_percent": 47, "daylight_through_a_10_nm_film_percent": 28, "width_of_hyperbolic_range_eV": 0.0, "absorption_of_a_small_sphere_in_water_um2_per_um3": {"400 to 700 nm": 19, "700 to 1350 nm": 5.9}, "mean_interband_ε2_from_800_to_2500_nm": 35}, "ground_state": {"method": "r²SCAN", "program": "dft", "energy_above_hull_meV_per_atom": 125, "magnetic_order": "ferromagnetic"}, "notes_on_the_results": {"notes": ["The free electrons' plasma energy is 2.70 eV (2.9 across c and 2.1 along c). The plasmon is given for light polarised across c, where the crystal conducts best. That polarisation's ε₁ first rises through zero at 0.39 eV, but with an ε₂ of 61 that is too damped to count as a plasmon. The lowest zero that is sharp, or has little loss, is the plasmon at 16.42 eV.", "Up to 8 eV, the mean ε₂ of the transitions between bands has local peaks of 63 at 0.5 eV and 11 at 4.9 eV. For light polarised across c, the ε₂ of the transitions between bands is already over 1 at 0.3 eV, the lowest energy that is looked at, so no onset is given. A clear window, in which it stays under 1 just above the plasmon, is looked for only where the plasmon lies under 5 eV.", "At 633 nm, by axis, ε is 2.8 + 22i across c and −2.0 + 13i along c. Depending on the polarisation, it reflects 53% across c and 50% along c, a contrast of 3 points.", "The absorption of a small sphere of it in water has no strong, clear peak between 0.5 and 5 eV, but rises to 41 μm² per μm³ by 5 eV. The sphere's plasmon needs ε₁ near −3.5 and a small ε₂.", "From 0.65 eV to 2.10 eV, ε₁ is negative for one polarisation and positive for another, and that is the widest of several such stretches. But to count as hyperbolic it has to be larger in size than ε₂ in both, and no such range is 0.05 eV wide. Within that stretch it comes nearest at 1.12 eV, where ε is 6.0 + 28i across c and −11 + 23i along c."]}, "run_times": {"this_property": ["r²SCAN single point with independent-particle optics (5 atoms, 1,024 k-points, 512-point k-mesh for the optics, 76 bands, k·p interpolation between the k-points, spin-polarised): 2.3 min on 4 vCPUs (Intel Xeon)."]}}